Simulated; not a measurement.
{"formula": "Ag3Sn5P6", "space_group": "I-43m", "property": "relaxed structure and formation energy", "method": {"name": "r²SCAN", "program": "dft", "known_error": "On compounds other than oxides and halides in our tests, it missed measured formation enthalpies by 0.06 eV per atom and volumes by 1.6% on average. Its competing phases and elements may have used any of our builds. Put on one zero, their energies agreed within 0.13 meV per atom in nine of ten, but about one magnetic run in fifty ended in another state."}, "notes": ["A learned potential took the relaxation's first steps, and DFT finished it. No distortion of lower symmetry was looked for, except any that an order of spins or orbitals brings, so the crystal may be unstable against one.", "The values with spin–orbit coupling rest on a further run, with no atom moved. All the others leave it out.", "The hull is built from a list of measured and predicted phases of these elements, in the same method. Most of those were relaxed by a learned potential and then loosely by DFT, which in a few left the potential's cell as it was.", "In our tests the cohesive energies of 22 transition metals missed by 0.4 eV per atom on average, and a compound carries its elements' errors in proportion.", "A label such as Sn1 counts that element's sites, in the structure's order.", "The formation energy is relative to fcc Ag, grey Sn and black P (measured enthalpies usually start from red P or else from white P, which lies higher).", "Our list of phases has no other structure of this formula, so none was compared."], "values": {"formation_energy_eV_per_atom": -0.04, "energy_above_hull_meV_per_atom": 19, "cohesive_energy_eV_per_atom": 3.27, "band_gap_eV": 0.79, "gap_is_direct": false, "least_direct_gap_eV": 0.81, "density_g_per_cm3": 5.62, "volume_Å3_per_atom": 23.28, "magnetic_order": "none", "formation_energy_with_spin_orbit_eV_per_atom": -0.037, "band_gap_with_spin_orbit_eV": 0.78, "least_direct_gap_with_spin_orbit_eV": 0.81, "dimensions_of_bonding": 3, "is_polar": false, "nearest_neighbours_Å": {"Sn–P": 2.53, "Ag–P": 2.61}, "neighbours": {"Ag": "2 P at 2.61 Å (93° apart), 4 Ag at 2.89 Å and 2 Sn at 3.31 Å", "Sn1": "3 P at 2.63 Å and 3 Ag at 3.31 Å", "Sn2": "4 P at 2.53 Å [SnP₄ tetrahedron]", "P": "3 Sn (2 at 2.53 and 1 at 2.63 Å) and 1 Ag at 2.61 Å"}, "shortest_distances_of_other_pairs_Å": {"Sn–Sn": 3.86}, "lowest_mixture_of_other_formulas": [{"formula": "Ag3SnP7", "space_group": "P2_1/m", "share_of_atoms": 0.673, "formation_energy_eV_per_atom": -0.088, "structure_is_from": "the Materials Project"}, {"formula": "Sn", "share_of_atoms": 0.296}, {"formula": "Ag", "share_of_atoms": 0.031}], "energy_above_that_mixture_meV_per_atom": 19}, "structure": {"cell": {"a": 10.925}, "sites": [["Ag", "12e", 0.1871, 0, 0], ["Sn", "8c", 0.2131, 0.2131, 0.2131], ["Sn", "12d", 0.25, 0.5, 0], ["P", "24g", 0.1225, 0.1225, 0.6489]], "relaxed_in": "r²SCAN", "before_relaxation": {"source": "a guess, made by putting other elements into another crystal's structure, and relaxing or resizing it with learned potentials", "space_group": "I-43m", "cell": {"a": 10.949}, "sites": [["Ag", "12e", 0.187, 0, 0], ["Sn", "8c", 0.2149, 0.2149, 0.2149], ["Sn", "12d", 0.25, 0.5, 0], ["P", "24g", 0.1216, 0.1216, 0.6489]]}}, "notes_on_the_results": {"notes": ["Through its 3 P, Sn1 shares corners with 6 Sn (Sn–P–Sn 99°). Through its 4 P, Sn2 shares corners with 8 Sn (Sn–P–Sn 99 to 100°). That count leaves out Ag.", "The relaxed crystal is itself among the listed phases, one built by analogy with a form of Ag₃Ge₅P₆.", "No moments survive from a start with parallel spins.", "The band gap is indirect, from a point near k = (0.72, 0.22, 0.17) to a point near k = (0.67, 0, 0). At their nearest, the two edges' k-points lie 0.16 Å⁻¹ apart. The least direct gap lies at a point near k = (0.67, 0, 0). Here k is in the reciprocal axes of the conventional cell.", "At its size, the gap in r²SCAN is typically 20 to 40% too narrow, by our tests, and can be under half the real one."]}, "run_times": {"relaxation_and_ground_state": ["The learned potential PET-MAD, first guess at the structure, which DFT may not use (28 atoms): 10 s on 4 vCPUs (AMD EPYC).", "r²SCAN single point, 3 runs (28 atoms): from 34 s (3×3×3 k-mesh) to 51 s (3×3×3 k-mesh, spin-polarised) on 4 vCPUs (Intel Xeon), summing to 2.1 min.", "r²SCAN relaxation (28 atoms, 3×3×3 k-mesh, 5 steps): 26 s on 16 vCPUs (Intel Xeon).", "r²SCAN single point with band energies, 2 runs (28 atoms, 32 k-points): 38 s (bands at 21 k-points) and 44 s (bands at 20 k-points) on 16 vCPUs (Intel Xeon).", "r²SCAN+SOC single point with band energies (28 atoms, 3×3×3 k-mesh, bands at 8 k-points): 54 s on 16 vCPUs (Intel Xeon).", "Together these used 52 vCPU-minutes."]}}